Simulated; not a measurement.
{"property": "adsorption energy", "adsorbate": "Si2Cl6", "adsorbate_name": "hexachlorodisilane", "adsorbate_formula": "Cl6Si2", "surface": "TiN(111), with a full layer of NH in the places of the next N", "series": ["Adsorption of Si2Cl6 on NHx-ended nitrides, changing the nitride", "Adsorption of Si2Cl6 on TiN(111), changing how the surface is ended"], "definition": "The energy of the slab with one adsorbate, less those of the relaxed clean slab and the free adsorbate, so that a negative one means binding. It has no zero-point, thermal or spin–orbit term.", "method": "Plane-wave PAW DFT, with a dipole correction and Gaussian smearing of 0.2 eV, extrapolated to none. r²SCAN+rVV10 relaxed the slabs at a cutoff of 570 eV with a shifted 2×2 mesh, and their energies are single points with a shifted 3×3 mesh. rev-vdW-DF2 and vdW-DF2 each relaxed the lowest structure and its references again, with no search of its own (so a looser form may be lower in it) and with the slab scaled to its own lattice, at 510 eV (570 for vdW-DF2). The free adsorbate is in a box, at Γ with 0.01 eV of smearing. The DFT code's cutoffs are the middle of a smooth edge, and its single points have its search for lower electronic states. The slab's runs have no spin.", "slab": "The slab was cut from the bulk crystal, with 7 atomic layers, of which 4 are Ti. The lowest 3 are held at the bulk's places. A held layer of O covers its back. Its cell has 48 Ti, 48 N, 12 H and 12 O, and one adsorbate on one side, which is 1.08 per nm².", "search": "The learned potential PET-MAD with D3 and another learned potential proposed poses from 240 starts and 48 further moves. DFT took a few steps in 10 trials, and went on to relax 4. The search was for the whole molecule, and didn't look for its reactions, whose products may lie much lower. Starts were put in contact, so a barrier may lie between the gas and a structure here.", "known_errors": "This sort of face wasn't checked against measurements. On others r²SCAN+rVV10 mostly bound small adsorbates too strongly, with mean errors of 23% for atoms, radicals and CO on bare metals, 31% for other molecules there and 41% on bare conducting compounds. Against the RPA on its own structures, on Cu, Ru, Mo and TiN, r²SCAN+rVV10 bound molecules more strongly by 0.42 eV on average (44%, in 38 cases), and atoms and radicals by 0.45 eV (12%, in 17). rev-vdW-DF2 did so by 21% and 13%. In 70 random cases, two searches that were at least as thorough as this one differed by over 0.05 eV in five (by up to 1.2 eV, or about 50%), and in a sixth only one of them found a minimum with the molecule whole. So a lower structure is missed in a few per cent or more. In 25 cases, 1.3 to 2 times the area moved the energy by 0.02 eV on average (1%), and 0.19 at most. On ten metallic faces two more held layers moved CO's and O's energies by 0.06 eV on average (2%), and by 0.13 at most.", "notes": ["The full, ordered layer is an idealised ending."], "adsorption_energy_eV": {"r²SCAN+rVV10": -0.53, "rev-vdW-DF2": -0.46, "vdW-DF2": -0.51}, "agreement": "The 3 functionals agree on the sign. They span 0.07 eV, or 13% of r²SCAN+rVV10's value.", "log10_of_the_desorption_rate_per_s": {"about": "Only an estimate, which takes the binding energy for the barrier. Its prefactor of 1e16 per second is assumed, and could be off by two or three powers of ten. Each 0.1 eV of error in the energy is about another, and r²SCAN+rVV10 mostly binds too strongly, so the true rate is probably higher, and may lie outside the range. A reaction may come first.", "150 °C": {"r²SCAN+rVV10": 10, "range_over_the_functionals": [10, 11]}, "300 °C": {"r²SCAN+rVV10": 11, "range_over_the_functionals": [11, 12]}}, "in_r²SCAN+rVV10": {"geometry": {"about": "A bond here is a distance within 0.4 Å of the sum of two covalent radii, or 0.3 Å with H.", "binding": "No atom of it is within bonding distance of the surface, and it has no ordinary hydrogen bond.", "pair_that_comes_nearest_to_a_bond_ang": {"adsorbate Cl to surface H": 2.75}, "height_of_its_lowest_Cl_over_the_outermost_N_ang": 3.27, "its_most_changed_bonds_free_and_adsorbed_ang": {"Si–Si": [[2.327, 2.353]], "Si–Cl": [[2.033, 2.036], [2.034, 2.036], [2.034, 2.036], [2.033, 2.035]]}, "largest_move_in_the_slab_but_for_H_ang": {"Ti": 0.01}, "shortest_distance_to_its_periodic_images_ang": 5.81}, "parts_of_the_energy_eV": {"straining_the_slab": 0.0, "straining_the_adsorbate": 0.07, "between_its_periodic_images_without_the_slab": -0.02, "joining_the_two_in_those_shapes": -0.58}, "rVV10's_term_within_the_whole_eV": -0.48, "bader_charges_e": {"net_on_the_adsorbate's_atoms": -0.02}, "dipole_of_the_free_adsorbate_debye": 0.0, "work_function_clean_and_covered_eV": [2.49, 2.57], "other_relaxed_structures": [{"binding": "1 of its Si is bonded to 1 N of the surface. It accepts 5 hydrogen bonds.", "closest_bonds": ["adsorbate Si (which had bonds to 3 Cl and 1 Si) to surface N (which had bonds to 1 H and 3 Ti), 1.79 Å"], "energy_from_the_same_zero_eV": -0.34}], "structure": {"about": "In Å, from the slab's nearest atom, with z along the outward normal.", "cell_ang": [[10.347, 0.0, 0.0], [-5.174, 8.961, 0.0], [0.0, 0.0, 31.0]], "adsorbate": ["Si -3.80 -3.02 3.27", "Cl -0.75 -4.66 2.31", "Si -1.45 -3.00 3.25", "Cl -0.78 -1.34 2.26", "Cl -0.74 -2.96 5.15", "Cl -4.52 -1.37 2.33", "Cl -4.48 -4.68 2.31", "Cl -4.47 -3.04 5.19"], "nearest_atoms_of_the_slab": ["H 0.00 0.00 0.00", "H -5.21 -6.02 0.00", "H -0.01 -6.03 0.00", "H -5.21 -0.01 0.00", "H -2.62 -1.49 0.00", "H 0.00 -3.02 0.00", "H -5.21 -3.01 0.00", "H -2.62 -4.54 0.00", "N -0.02 -0.02 -1.01", "N -5.20 -5.99 -1.01", "N -0.02 -6.00 -1.01", "N -5.20 -0.02 -1.01", "N -2.61 -1.51 -1.01", "N -0.02 -3.01 -1.01", "N -5.20 -3.01 -1.01", "N -2.61 -4.50 -1.01"]}}, "as_the_other_functionals_relaxed_it": {"rev-vdW-DF2": {"lattice_longer_by_percent": 0.1, "distance_from_its_Cl_to_H_ang": 2.75}, "vdW-DF2": {"lattice_longer_by_percent": 2.5, "distance_from_its_Cl_to_H_ang": 2.83}}, "orbital_levels_from_the_vacuum_eV": {"about": "An empty level within 1.2 eV of the vacuum is left out.", "r²SCAN+rVV10": {"free_adsorbate": {"highest_filled": -7.79, "lowest_empty": -1.72}}}, "runs_below": "They are those on the slab with its adsorbate, and any that ran out of memory. The references' had like inputs, and are left out with their warnings. The first steps were stopped after six on purpose, which the DFT code can call a failure.", "run_times": ["relaxations with a learned potential, and not DFT (128 atoms): 30 s on one shared H100.", "search for poses with the learned potential PET-MAD-S 1.6.0 and D3 (128 atoms): 1,472 s on 16 vCPUs (AMD EPYC).", "r²SCAN+rVV10 first steps from several poses in the DFT code, 3 runs (128 atoms): 673 to 1,815 s each on 8 vCPUs (AMD EPYC, Intel Xeon).", "r²SCAN+rVV10 relaxation, 4 runs (128 atoms): 134 to 295 s each on 8 vCPUs (AMD EPYC, Intel Xeon).", "run in the DFT code that needed more memory, 2 runs: 398 to 863 s each on 8 vCPUs (AMD EPYC).", "r²SCAN+rVV10 single point (128 atoms): 409 s on 16 vCPUs (AMD EPYC).", "r²SCAN+rVV10 single point, 3 runs (128 atoms): 720 to 1,021 s each on 8 vCPUs (AMD EPYC).", "rev-vdW-DF2 relaxation (128 atoms): 499 s on 8 vCPUs (AMD EPYC).", "rev-vdW-DF2 single point (128 atoms): 140 s on 8 vCPUs (AMD EPYC).", "vdW-DF2 relaxation (128 atoms): 1,103 s on 8 vCPUs (Intel Xeon).", "vdW-DF2 single point (128 atoms): 121 s on 16 vCPUs (AMD EPYC)."]}